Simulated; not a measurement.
{"formula": "La2YSn2", "space_group": "P4/mbm", "property": "a calculation that gave no result", "of": {"calculation": "magnetocrystalline anisotropy", "settings": {"functional": "r2SCAN", "self-consistent": false}}, "method": {"name": "magnetocrystalline anisotropy, for the crystal as relaxed in r²SCAN", "program": "dft"}, "caution": "The crystal's structure or ground state is in some doubt; see the notes after the results.", "structure": {"cell": {"a": 8.236, "c": 4.733}, "sites": [["La", "4g", 0.1723, 0.6723, 0], ["Y", "2b", 0, 0, 0.5], ["Sn", "4h", 0.3712, 0.8712, 0.5]], "relaxed_in": "r²SCAN", "starting_structure": "a calculated one from the Alexandria database"}, "ground_state": {"method": "r²SCAN", "program": "dft", "energy_above_hull_meV_per_atom": 25, "magnetic_order": "ferromagnetic"}, "notes_on_the_results": {"notes": ["The anisotropy is not settled, since the spins' response to spin–orbit coupling could not be solved.", "The remaining notes are on the crystal's structure and ground state.", "DFT often gives a metal weak moments that the real one lacks, so this one's may not be real."]}, "run_times": {"this_calculation": ["r²SCAN single point with force-theorem magnetic anisotropy, stopped by an error (10 atoms, 128 k-points, spin-polarised): 46 s on 16 vCPUs (AMD EPYC)."]}}